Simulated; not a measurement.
{"formula": "CsK(NO3)2", "space_group": "C2/c", "property": "electric field gradients and quadrupole couplings", "method": {"name": "r²SCAN", "program": "dft", "known_error": "In our tests on 74 crystals, 83 quadrupole couplings of various elements lay typically 10% from the measured ones, and within 25% four times in five, though small ones can be far off."}, "notes": ["The gradients are for atoms at rest. Vzz is the tensor's principal value of largest size. A coupling is the size of eQVzz/h, for the isotope's tabulated quadrupole moment Q (Stone, IAEA, INDC(NDS)-0833, 2021). A site's number counts its element's sites in the structure's order.", "The remaining notes are on the crystal's structure and ground state.", "The gap in r²SCAN is typically 20 to 30% too narrow, by our tests."], "caution": "Some of these results are doubtful; see the notes after them.", "structure": {"cell": {"a": 9.354, "b": 11.131, "c": 7.58, "beta": 110.44}, "sites": [["Cs", "4e", 0, 0.1373, 0.25], ["K", "4e", 0, 0.6095, 0.25], ["N", "8f", 0.2333, 0.3836, 0.2701], ["O", "8f", 0.1093, 0.3845, 0.1344], ["O", "8f", 0.1878, 0.2102, 0.6894], ["O", "8f", 0.2229, 0.0232, 0.6325]], "relaxed_in": "r²SCAN", "starting_structure": "a calculated one from the Alexandria database"}, "values": {"sites": {"Cs": {"Vzz_1e21_V_per_m2": -2.57, "asymmetry": 0.67, "isotope": "133Cs", "quadrupole_coupling_size_MHz": 0.213, "highest_NQR_line_MHz": 0.043}, "K": {"Vzz_1e21_V_per_m2": -0.81, "asymmetry": 0.59, "isotope": "39K", "quadrupole_coupling_size_MHz": 1.18, "highest_NQR_line_MHz": 0.625}, "N": {"Vzz_1e21_V_per_m2": -0.162, "asymmetry": 0.32, "Vzz_axis": "at 80° to its shortest bond (to O)", "isotope": "14N", "quadrupole_coupling_size_MHz": 0.08, "highest_NQR_line_MHz": 0.067}, "O1": {"Vzz_1e21_V_per_m2": 21.6, "asymmetry": 0.86, "isotope": "17O", "quadrupole_coupling_size_MHz": 13.4, "highest_NQR_line_MHz": 3.62}, "O2": {"Vzz_1e21_V_per_m2": 21.7, "asymmetry": 0.88, "isotope": "17O", "quadrupole_coupling_size_MHz": 13.4, "highest_NQR_line_MHz": 3.61}, "O3": {"Vzz_1e21_V_per_m2": 21.8, "asymmetry": 0.84, "isotope": "17O", "quadrupole_coupling_size_MHz": 13.5, "highest_NQR_line_MHz": 3.65}}}, "ground_state": {"method": "r²SCAN", "program": "dft", "energy_above_hull_meV_per_atom": 14, "magnetic_order": "none"}, "notes_on_the_results": {"notes": ["By Löwdin's projections, N's p orbital along the axis of Vzz holds 1.15 electrons, and the two across it 0.99 each on average. These counts move charge from anions to cations, so they compare only between sites with like neighbours, and to about 0.03 electron. In our tests an imbalance of under 0.2 electron followed the gradient poorly.", "Where the asymmetry is near 1, Vzz's sign and axis say little."]}, "run_times": {"this_property": ["r²SCAN single point with electric field gradients (20 atoms, 5×5×5 k-mesh): 7 s on 16 vCPUs (AMD EPYC).", "r²SCAN single point (20 atoms, 5×5×5 k-mesh): 17 s on 16 vCPUs (Intel Xeon).", "Together these used 6.4 vCPU-minutes."]}}